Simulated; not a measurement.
{"formula": "Hf6PtAl2", "space_group": "P-62m", "property": "phonon-limited electrical resistivity", "method": {"name": "Harmonic phonons and their coupling to the electrons by linear response in PBEsol, with spin–orbit coupling, and then the Boltzmann equation, whose result our own script scales to the converged plasma energy", "program": "dft", "known_error": "In our tests on 16 heavy metals it gave 0.6 to 1.3 times the measured resistivities, and typically 0.85 times."}, "notes": ["The mesh of phonons stands for a supercell 13 Å wide. The electrons' smearing of 0.4 eV, with which the phonons were calculated, can hide a weak charge-density wave. For the sums over the Fermi surface, the phonons and their coupling were interpolated onto a much denser mesh.", "The resistivity that is given without an axis is the inverse of the conductivity's mean over directions, the mean free path is a mean too, and the plasma energy a root mean square.", "In our tests on 19 superconductors, which were without spin–orbit coupling, λ in PBEsol missed the value inferred from experiment by a factor of 1.4 on average.", "It's in PBEsol since we don't run r²SCAN's linear response with spin–orbit coupling."], "caution": "Some of these results are doubtful; see the notes after them.", "structure": {"cell": {"a": 7.919, "c": 3.34}, "sites": [["Hf", "3f", 0.3988, 0, 0], ["Hf", "3g", 0.7331, 0, 0.5], ["Pt", "1a", 0, 0, 0], ["Al", "2d", "1/3", "2/3", 0.5]], "relaxed_in": "r²SCAN", "starting_structure": "a calculated one from the Materials Project"}, "values": {"resistivity_300K_microohm_cm": 100, "resistivity_by_axis_300K_microohm_cm": {"a": 220, "c": 49}, "resistivity_rise_300K_percent_per_K": 0.34, "resistivity_77K_microohm_cm": 23, "resistivity_of_8nm_wire_along_best_of_three_axes_300K_microohm_cm": 52, "current_weighted_mean_free_path_300K_nm": 1.7, "drude_lifetime_300K_fs": 3.5, "electronic_thermal_conductivity_by_wiedemann_franz_300K_W_per_m_K": 7.1, "plasma_energy_eV": 3.7, "plasma_energy_by_axis_eV": {"a": 1.9, "c": 5.8}, "root_mean_square_fermi_speed_1e6_m_per_s": 0.33, "states_of_both_spins_at_fermi_level_per_eV_per_atom": 0.92, "electron_phonon_coupling_lambda": 0.98, "transport_electron_phonon_coupling": 1.56, "phonon_energy_below_which_half_of_the_transport_coupling_lies_meV": 6.3, "phonon_energy_below_which_half_of_the_resistivity_at_77K_lies_meV": 5.9}, "ground_state": {"method": "r²SCAN", "program": "dft", "energy_above_hull_meV_per_atom": 0, "magnetic_order": "none"}, "notes_on_the_results": {"notes": ["A separate calculation in r²SCAN, without spin–orbit coupling, found an imaginary harmonic phonon, of 3.6i meV. So the crystal may distort, or its softest phonons may depend much on the method or the meshes, and these values may be well off.", "The values aren't for the structure given, but for the one to which it relaxes again in PBEsol without spin–orbit coupling, where its volume is 2.3% smaller.", "The density of states is averaged over much less than 0.1 eV, and a mean over that range differs from it.", "In μΩ cm, the resistivity is 1207 times the transport coupling, λ_tr, over the square of the plasma energy in eV, times 0.99 for how fully 300 K excites the phonons, and times 0.75 for the rest: the current favours the states that scatter least, and the bands change within kT of the Fermi level. The rise with temperature and the value at 77 K are by Ziman's formula, which at 77 K lay 10 to 80% above the full Boltzmann equation in our tests.", "The mean free path is so short that a real crystal's resistivity would begin to saturate, below the value given. The wire is a square one along c, the best of three directions at right angles, whose walls scatter every electron diffusely. Wires in other directions may differ: in our two tests on cubic metals, they gave up to 7% more in NiAl, and about twice as much in ReO₃.", "The mean free path isn't scaled to the converged plasma energy, and its convergence with the mesh for the Fermi surface wasn't checked. With an eighth of the points on the mesh for the Fermi surface, the resistivity comes out within 1%, and the wire's differs by under 1%. The density of states on the mesh for the Fermi surface is 6% above the converged one, so λ is probably about as much too high. The figure that is given for the states at the Fermi level is the converged one, and not the mesh's. There were 2 runs, in which the phonons' mesh, the k-points and the Fermi surface's mesh stood for supercells of the following widths. At 13, 40 and 92 Å, the Fermi surface wasn't well resolved, and λ was 0.98. The run at 13, 40 and 132 Å gave this result. The phonons' own mesh wasn't refined."]}, "run_times": {"this_property": ["PBEsol single point, 2 runs (9 atoms): 7 s (63 k-points) and 43 s (735 k-points) on 4 vCPUs.", "PBEsol relaxation (9 atoms, 275 k-points, 6 steps): 28 s on 4 vCPUs (AMD EPYC).", "PBEsol relaxation (9 atoms, 735 k-points, 4 steps): 11 s on 16 vCPUs (AMD EPYC).", "PBEsol+SOC DFPT electron–phonon coupling with its ground state, Boltzmann resistivity and Eliashberg equations, 2 runs (9 atoms, 432 k-points, 16-point q-mesh): 80 min (5,488-point fine k- and q-mesh) and 89 min (16,000-point fine k- and q-mesh) on 60 vCPUs (Intel Xeon).", "Together these used 169 vCPU-hours."]}}